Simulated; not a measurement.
{"formula": "Hf3Ir2PdAl3", "space_group": "P-62m", "property": "optical response and colour of a metal", "method": {"name": "r²SCAN", "program": "dft", "known_error": "In our tests on 21 metals, its reflectance near 633 nm missed the measured one by 4 percentage points in the median, but by 19 to 28 in copper, TiN and AuAl₂, and in an earlier test by 38 in VN."}, "notes": ["The spectrum is that of independent particles, without local fields or spin–orbit coupling. The free electrons' damping isn't calculated, but taken as 0.1 eV. The transitions between bands are smeared by 0.1 eV, and their lifetimes, which would smooth peaks and dips, are left out.", "A reflectance is a flat surface's at normal incidence, and the colour is that of its mirror reflection in daylight. They and ε are means over polarisations. The film is free-standing and has that mean ε, and the sunlight is AM1.5G. The sphere is far smaller than the wavelength, and a value for a range is a mean over photon energy. The dip is the lowest clear local minimum from 390 to 750 nm, and its place is only rough.", "The lowest plasmon is taken as the first energy at which ε₁ rises through zero with an ε₂ under 2, or under 5 if that zero is sharp. The strongest peak of energy loss can lie far higher. Over 8 eV ε₁ often grazes zero, so the plasmon can be many eV wide, and another zero could have counted. Its energy hasn't been tested against measurement."], "values": {"unscreened_plasma_energy_of_free_electrons_eV": 3.49, "least_unscreened_plasma_energy_over_polarisations_eV": 1.72, "polarisation_of_plasmon_and_onset": "along c", "lowest_plasmon_eV": 17.74, "interband_onset_eV": null, "reflectance_percent": {"450 nm": 51, "550 nm": 48, "633 nm": 54, "650 nm": 54}, "permittivity_at_633_nm": {"ε1": 5.0, "ε2": 25}, "dip_in_reflectance": {"wavelength_nm": 550, "reflectance_percent": 48}, "interband_ε2": {"0.5 eV": 37, "0.75 eV": 17, "1 eV": 13, "1.25 eV": 31, "1.5 eV": 28, "2 eV": 25, "3 eV": 16, "5 eV": 12}, "colour_CIELAB": {"L*": 77, "a*": 3, "b*": -1, "C*": 3}, "sunlight_absorbed_by_an_opaque_piece_percent": 45, "daylight_through_a_10_nm_film_percent": 21, "width_of_hyperbolic_range_eV": 0.24, "absorption_of_a_small_sphere_in_water_um2_per_um3": {"400 to 700 nm": 12, "700 to 1350 nm": 4.4}, "mean_interband_ε2_from_800_to_2500_nm": 23}, "structure": {"cell": {"a": 7.263, "c": 3.356}, "sites": [["Hf", "3f", 0.4033, 0, 0], ["Ir", "2d", "1/3", "2/3", 0.5], ["Pd", "1a", 0, 0, 0], ["Al", "3g", 0.7358, 0, 0.5]], "relaxed_in": "r²SCAN", "starting_structure": "a calculated one from the Open Quantum Materials Database"}, "ground_state": {"method": "r²SCAN", "program": "dft", "energy_above_hull_meV_per_atom": 0, "magnetic_order": "none"}, "notes_on_the_results": {"notes": ["The free electrons' plasma energy is 3.49 eV (1.7 across c and 5.5 along c). The plasmon is given for light polarised along c, where the crystal conducts best. That polarisation's ε₁ first rises through zero at 1.14 eV, but with an ε₂ of 15 that is too damped to count as a plasmon. The lowest zero that is sharp, or has little loss, is the plasmon at 17.74 eV.", "Up to 8 eV, the mean ε₂ of the transitions between bands has a local peak of 32 at 1.4 eV. For light polarised along c, the ε₂ of the transitions between bands is already over 1 at 0.3 eV, the lowest energy that is looked at, so no onset is given. A clear window, in which it stays under 1 just above the plasmon, is looked for only where the plasmon lies under 5 eV.", "At 633 nm, depending on the polarisation, it reflects 57% across c and 48% along c, a contrast of 9 points.", "Between 0.5 and 5 eV, a small sphere of it in water absorbs with its most prominent peak at 2.20 eV, where its cross-section for each volume is 11 μm² per μm³ and ε is 3.7 + 14i. By 5 eV that cross-section has risen further, to 44. The sphere's plasmon needs ε₁ near −3.5 and a small ε₂.", "From 0.76 eV to 1.00 eV the crystal is hyperbolic: ε₁ is negative for one polarisation and positive for another, and in both larger in size than ε₂. The loss matters least at 0.91 eV, where ε is 26 + 15i across c and −22 + 12i along c. Its lower end is set by the positive ε₁, and just beyond it ε is 19 + 19i across c. Its upper end is set by the negative ε₁, and just beyond it ε is −11 + 11i along c."]}, "run_times": {"this_property": ["r²SCAN single point with independent-particle optics (9 atoms, 468 k-points, 76 empty bands, k·p interpolation between the k-points): 52 min on 4 vCPUs (AMD EPYC)."]}}